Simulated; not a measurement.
{"formula": "BiNi2BP2O10", "space_group": "P2_1/m", "property": "vacancy", "of": {"defect": "Ni vacancy", "charge": 0}, "method": {"name": "r²SCAN+U (U = 2.4 eV on Ni) supercell, relaxed in a fixed cell", "program": "dft"}, "notes": ["It is in an antiferromagnetic supercell of 128 atoms that repeats every 10.2 Å.", "With a U, the energy of elemental Ni has a shift that is fitted to measured formation enthalpies.", "In the compound the chemical potential of Ni is at most its element's, and wherever it is lower, the vacancy costs less by as much.", "Only the neutral defect was calculated, though in a crystal with a gap a charged one may cost less.", "The values leave out spin–orbit coupling.", "The remaining notes are on the crystal's structure and ground state.", "In our tests on oxides of divalent Mn or Ni, the gap in r²SCAN with a U was mostly too narrow, by up to 1.8 eV.", "r²SCAN+U can choose the wrong magnetic order, or give one to a crystal that really has none."], "structure": {"cell": {"a": 5.052, "b": 11.262, "c": 6.335, "beta": 107.1}, "sites": [["Bi", "2e", 0.2489, 0.25, 0.0566], ["Ni", "4f", 0.1509, 0.6058, 0.6648], ["B", "2e", 0.4377, 0.25, 0.512], ["P", "4f", 0.2937, 0.5645, 0.2144], ["O", "2e", 0.1513, 0.25, 0.3639], ["O", "2e", 0.6258, 0.25, 0.3743], ["O", "4f", 0.0833, 0.5492, 0.3451], ["O", "4f", 0.1463, 0.6253, 0.9922], ["O", "4f", 0.4303, 0.0518, 0.1815], ["O", "4f", 0.4658, 0.1446, 0.6542]], "relaxed_in": "r²SCAN+U (U = 2.4 eV on Ni)", "starting_structure": "a measured one from the Crystallography Open Database"}, "values": {"formation_energy_with_its_atom_put_in_its_element_eV": 5.62, "element_as": "Ni's fitted energy", "change_of_net_moment_muB": 2.0}, "ground_state": {"method": "r²SCAN+U", "program": "dft", "energy_above_hull_meV_per_atom": 0, "magnetic_order": "antiferromagnetic"}, "notes_on_the_results": {"notes": ["Relaxing moves the nearest atoms: 6 O by 0.04 to 0.29 Å outwards.", "The crystal's gap in r²SCAN+U is 4.09 eV, and the vacancy leaves 2.0 empty states in it, about 0.5 eV above the valence band, and 4.0 empty states in it, about 3.2 eV above the valence band (from 2.9 to 3.6 eV in this cell). Further empty levels lie down to about 0.2 eV under the conduction band.", "If Ni's charge in the crystal is +2, as was assumed, its vacancy leaves two holes. A U can hold them on single atoms, so relaxations were started with them on chosen atoms, and with none chosen. In the lowest, they go partly to 2 Ni at 3.2 Å from the empty site. The moment within those atoms' spheres is 1.2 to 1.4 μB, against 1.7 in the crystal. Of the three starts, one ended in that state. The start on 1 Ni at 3.2 Å and 1 Ni at 5.1 Å ended with them partly on 1 Ni at 3.2 Å, at about the same energy. The start with none chosen ended with them partly on 1 Ni at 3.2 Å, at about the same energy. No start put a lone hole on a single anion. Other placements may be lower.", "A learned potential (PET-OMat) gave DFT its first guess, and found no other low minimum by pushing the atoms around this vacancy. Two further starting structures for DFT had a new bond between two of the vacancy's anions. Those gave no clearly lower form."]}, "run_times": {"this_property": ["The learned potential PET-OMat, relaxations of a supercell with a vacancy (127 atoms, 1 defect position): 4.0 min on 16 vCPUs (AMD EPYC).", "r²SCAN+U relaxation in a fixed cell, 10 runs (6 k-points, spin-polarised): from 3.0 min (128 atoms, 6 steps) to 7.7 min (127 atoms, 13 steps) on 16 vCPUs, summing to 56 min.", "r²SCAN+U single point, 3 runs (spin-polarised): from 17 s (32 atoms, 24 k-points) to 3.0 min (127 atoms, 12 k-points) on 16 vCPUs (AMD EPYC), summing to 3.9 min.", "Together these used 17 vCPU-hours.", "Its runs, timed or not, include those on the perfect crystal, but not any shared ones behind its element's energy."]}}